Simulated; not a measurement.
{"formula": "Sc5In2", "space_group": "R-3m", "property": "magnetic ordering temperature, exchange couplings and magnons", "method": {"name": "r²SCAN linear response, with a classical Monte Carlo", "program": "The DFT code and UppASD 6.0.2"}, "notes": ["The spins are turned slightly, with all the electrons free to relax, and the energy is mapped on E = −Σ J e·e over pairs of unit vectors, so a positive J favours parallel spins.", "The Curie–Weiss temperature is much rougher than an ordering temperature, and can have the wrong sign where couplings compete.", "A coupling's neighbours are the number of such pairs that an atom of its first site has, on average.", "An element's sites are numbered as they come in the structure."], "caution": "Some of these results are doubtful; see the notes after them.", "structure": {"cell": {"a": 5.019, "c": 22.367}, "sites": [["Sc", "3a", 0, 0, 0], ["Sc", "6c", 0, 0, 0.1505], ["Sc", "6c", 0, 0, 0.4275], ["In", "6c", 0, 0, 0.2817]], "relaxed_in": "r²SCAN", "starting_structure": "a calculated one from the Alexandria database"}, "values": {"curie_temperature_K": 16, "mean_field_temperature_K": 18, "curie_weiss_temperature_K": 18, "model_keeps_the_order": true, "magnon_bandwidth_meV": 95, "mean_spins_with_what_they_induce_μB": {"Sc2": 0.1, "Sc3": 0.2}, "chief_couplings": [{"pair": "Sc2–Sc2", "distance_Å": 2.99, "neighbours": 3, "J_meV": -0.31}, {"pair": "Sc2–Sc2", "distance_Å": 5.02, "neighbours": 6, "J_meV": -0.12}, {"pair": "Sc2–Sc2", "distance_Å": 5.84, "neighbours": 3, "J_meV": 0.33}, {"pair": "Sc2–Sc3", "distance_Å": 3.16, "neighbours": 3, "J_meV": 0.14}, {"pair": "Sc2–Sc3", "distance_Å": 3.51, "neighbours": 3, "J_meV": 0.31}, {"pair": "Sc2–Sc3", "distance_Å": 7.77, "neighbours": 6, "J_meV": 0.16}, {"pair": "Sc2–Sc3", "distance_Å": 7.97, "neighbours": 3, "J_meV": 0.05}, {"pair": "Sc2–Sc3", "distance_Å": 7.97, "neighbours": 6, "J_meV": -0.02}, {"pair": "Sc3–Sc3", "distance_Å": 3.24, "neighbours": 1, "J_meV": 0.35}, {"pair": "Sc3–Sc3", "distance_Å": 5.98, "neighbours": 6, "J_meV": 0.3}]}, "ground_state": {"method": "r²SCAN", "program": "dft", "energy_above_hull_meV_per_atom": 79, "magnetic_order": "ferromagnetic", "kind_of_order_is_decided_in_this_method": false}, "notes_on_the_results": {"notes": ["No d or f shell in it has a moment of over 0.25 μB, so the model takes the atoms with the largest moments for its spins. Such moments needn't act as rigid spins, so its temperatures may be far off.", "In this calculation it is a metal.", "All of one atom's couplings add up to: Sc2 +2.06, Sc3 +5.98 meV. The model fades them out between 12 and 24 Å, and each sum is of the faded ones, though the chief couplings are given whole. Couplings that aren't listed change these sums markedly.", "In the model this order is stable against every small turn, so no spiral, canting or other order lies lower.", "Moments this small change their size as they turn, which the model leaves out, so the temperatures may be wrong by a factor of two or more. Couplings that oppose this order cancel 39% of those that favour it. The Monte Carlo's figure is sensitive to errors in that share.", "The magnons are from linear spin-wave theory without anisotropy, and the stiffness D of ħω = Dq² is 349 meV Å², the geometric mean of three principal values that run from 200 to 460. That is an exchange stiffness A of 0.51 pJ/m. But the long waves depend too much on distant couplings for that to be given as a value. The higher magnons would be broadened by the electrons' spin flips. The model holds these small moments at a fixed size, so its magnons may be far off.", "The response is on a k-mesh of 675 points, with a smearing of 0.1 eV.", "A metal's distant couplings converge slowly. In our test on 142 metals of up to 16 atoms, by the force theorem, a k-mesh 1.5 times as fine, with the couplings faded out by 36 Å, changed the mean-field temperature by a median 1%. It changed those stiffnesses and magnon speeds that we would give as values by a median 3%, and one in ten by over 14%, and it reversed the order's stability against small turns in 9 of the metals.", "The remaining notes are on the crystal's structure and ground state.", "The magnetic order is undecided, since the lowest states are too close to rank with confidence. DFT often gives a metal weak moments that the real one lacks, so this one's may not be real."]}, "run_times": {"this_property": ["r²SCAN single point (7 atoms, 108 k-points, spin-polarised, light settings): 10 s on 4 vCPUs (Intel Xeon).", "r²SCAN single point with exchange couplings (7 atoms, 675 k-points, spin-polarised): 19 min on 8 vCPUs (Intel Xeon).", "UppASD, classical Heisenberg Monte Carlo temperature scan with the model's ground state and spin waves (4 spins and 2,887 couplings per cell, supercells of some thousands of spins): 7.3 min on 2 vCPUs (AMD EPYC).", "Together these used 2.7 vCPU-hours."]}}